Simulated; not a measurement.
{"formula": "TiGeF6", "space_group": "Fm-3m", "property": "band gap", "method": {"name": "HSE06, without phonons or spin–orbit coupling, but for the values that name the coupling", "program": "dft", "known_error": "We have no test on such crystals, and in our tests on other compounds of early transition metals HSE06 was usually wider than the measured gap, mostly an edge of absorption, by 0.4 to 1.0 eV."}, "values": {"band_gap_eV": 4.06, "gap_type": "direct", "valence_top_at": "L", "conduction_bottom_at": "L", "least_direct_gap_eV": 4.06, "band_gap_with_spin_orbit_eV": 4.05}, "structure": {"cell": {"a": 8.2}, "sites": [["Ti", "4a", 0, 0, 0], ["Ge", "4b", 0.5, 0.5, 0.5], ["F", "24e", 0.229, 0, 0]], "relaxed_in": "r²SCAN+U (U = 1.4 eV on Ti)", "starting_structure": "a calculated one from the Alexandria database"}, "ground_state": {"method": "r²SCAN+U", "program": "dft", "energy_above_hull_meV_per_atom": 61, "band_gap_eV": 3.04, "magnetic_order": "none"}, "notes_on_the_results": {"notes": ["The gap with spin–orbit coupling is HSE06's, less the 0.01 eV that the coupling takes from the gap in r²SCAN on this structure."]}, "run_times": {"this_property": ["HSE06 single point with band energies (8 atoms, 4×4×4 k-mesh, bands at 1 k-point): 8 s on 16 vCPUs (AMD EPYC).", "r²SCAN single point, 2 runs (8 atoms): 5 s (4×4×4 k-mesh) and 5 s (7×7×7 k-mesh) on 4 vCPUs (AMD EPYC).", "r²SCAN single point with band energies, 2 runs (8 atoms, 4×4×4 k-mesh): 6 s (bands at 12 k-points) and 8 s (bands at 33 k-points) on 4 vCPUs (AMD EPYC).", "r²SCAN+SOC single point with band energies (8 atoms, 4×4×4 k-mesh, with a search for the band edges over many further k-points): 7 s on 16 vCPUs (AMD EPYC).", "Together these used 5.6 vCPU-minutes.", "Of these, the runs added for a hybrid functional (methods run: HSE06) used 2.1 vCPU-minutes.", "Of these, the runs added for a study of the band edges with spin–orbit coupling (methods run: r²SCAN, r²SCAN+SOC) used 3.5 vCPU-minutes.", "A calculation may also rest on runs that weren't added for it."]}}